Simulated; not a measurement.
{"formula": "V14WFe", "space_group": "Cmmm", "property": "plasma frequency and Fermi velocity", "method": {"name": "r²SCAN", "program": "The DFT code and BoltzTraP2 26.3.1", "known_error": "In our tests on 28 metals, its plasma frequencies missed the measured ones by 13% in the median and were mostly too high, most of all in the magnets Fe and FeSn, at 1.7 and 2.6 times the measured."}, "notes": ["BoltzTraP2 interpolated the bands from 8993 irreducible k-points. The sums over the Fermi surface are at 300 K, without spin–orbit coupling. The plasma frequency is Drude's, unscreened. All electrons are taken to have one mean free path λ, which isn't calculated. Correlations that make electrons heavier are left out.", "These are the figures of the magnetic order that is given, and can change much with that order.", "The remaining notes are on the crystal's structure and ground state.", "r²SCAN puts the magnetic metals Cr, Fe and Co too low in energy beside many of their compounds, so one that has been made can seem unstable, most of all where that element is among its competing phases.", "r²SCAN can give a metal moments that are too large, or that the real one lacks, and can choose the wrong order."], "structure": {"cell": {"a": 5.965, "b": 8.486, "c": 8.391}, "sites": [["V", "2a", 0, 0, 0], ["V", "2b", 0.5, 0, 0], ["V", "4e", 0.25, 0.25, 0], ["V", "4f", 0.25, 0.25, 0.5], ["V", "8n", 0, 0.2504, 0.245], ["V", "8o", 0.2469, 0, 0.2503], ["W", "2c", 0.5, 0, 0.5], ["Fe", "2d", 0, 0, 0.5]], "relaxed_in": "r²SCAN", "starting_structure": "a calculated one from the Alexandria database"}, "values": {"plasma_frequency_eV": 5.21, "rms_fermi_velocity_1e5_m_per_s": 3.3, "resistivity_times_mean_free_path_1e-16_ohm_m2": 6.7, "lowest_plasma_frequency_eV": 4.28, "highest_plasma_frequency_eV": 6.21, "resistivity_times_mean_free_path_along_best_axis_1e-16_ohm_m2": 4.69, "resistivity_times_mean_free_path_along_worst_axis_1e-16_ohm_m2": 10.2, "spin_polarisation_of_current_percent": 23}, "ground_state": {"method": "r²SCAN", "program": "dft", "energy_above_hull_meV_per_atom": 17, "magnetic_order": "ferrimagnetic"}, "notes_on_the_results": {"notes": ["The plasma frequency is 6.21 eV along a, 4.95 along b and 4.28 along c, with a root mean square of 5.21.", "The resistivity times λ is 4.69 × 10⁻¹⁶ Ω m² along a, 7.36 along b and 10.2 along c, with a harmonic mean of 6.70.", "The mean plasma frequency is 4.08 eV for the majority spin and 3.24 eV for the minority spin, which add in squares. In these sums the two spins have 0.58 and 0.68 states per eV and atom, with root-mean-square velocities of 3.81 and 2.80 × 10⁵ m/s. With one relaxation time, the current's spin polarisation is 23%, in favour of the majority spin."]}, "run_times": {"this_property": ["r²SCAN single point with band energies, 41 runs (16 atoms, 968 k-points, spin-polarised): from 56 s (bands at 429 k-points) to 2.2 min (bands at 320 k-points) on 16 vCPUs, summing to 64 min.", "BoltzTraP2, band interpolation and Boltzmann transport, 4 runs (16 atoms): from 9 s (34 bands, 78 irreducible k-points) to 17 s (36 bands, 1,193 irreducible k-points) on 4 vCPUs (AMD EPYC), summing to 44 s.", "BoltzTraP2, band interpolation and Boltzmann transport, 2 runs (16 atoms, 36 bands): 62 s (3,367 irreducible k-points) and 5.4 min (8,993 irreducible k-points) on 32 vCPUs (AMD EPYC).", "Together these used 20 vCPU-hours."]}}